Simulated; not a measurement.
{"formula": "Ca2YW2O8(AsO4)", "space_group": "I4_1/a", "property": "lattice thermal conductivity", "of": {"temperature_K": 300}, "method": {"name": "the phonons' Boltzmann equation with three-phonon, four-phonon and isotope scattering, and wave-like tunnelling between branches, on forces from r²SCAN", "program": "The DFT code, phono3py 4.13 and FourPhonon 1.3, with our own scripts for the force constants", "known_error": "In our test of r²SCAN near 300 K on 44 crystals that are bonded in three dimensions, it lay typically 13% above single crystals' measured values and 50% above polycrystals', and one in ten was off by a factor of 2."}, "notes": ["The conductivity is a mean over directions, for the perfect lattice as it is at 0 K, whether or not that survives to this temperature.", "The force constants were fitted to the forces in 40 randomly displaced supercells, with Born charges found by perturbation theory with r²SCAN.", "The strongest bonds set the cubic forces' share, which says little of a loosely held atom.", "The carriers' medians are weighted by the heat that each mode carries, and that of the free path needn't be the product of the other two. These medians follow whichever modes still carry the heat, so more scattering can raise them.", "Branches are counted from the lowest at each wavevector.", "The phonons' mesh has 150 wavevectors, and a listed mode's share of the heat is that of all its equivalent wavevectors together. The modes nearest Γ also stand for the longer waves that the mesh misses, so their shares, and those of the lowest frequencies, depend on the mesh.", "Tunnelling between branches is in the conductivity, and is left out of the shares of the heat and of the medians.", "The grains' walls are taken to scatter every phonon.", "An element's sites are numbered in the order in which the structure lists them.", "Wavevectors q are in the reciprocal axes of the conventional cell.", "The values leave out spin–orbit coupling.", "The remaining notes are on the crystal's structure and ground state.", "In a wide-gap oxide of Ti, V, Nb, Ta, Mo or W, the gap in r²SCAN is typically 0 to 15% below the measured edge of absorption, by our tests."], "caution": "Some of these results are doubtful; see the notes after them.", "structure": {"origin_choice": 2, "cell": {"a": 5.144, "c": 33.953}, "sites": [["Ca", "8e", 0, 0.25, 0.4591], ["Y", "4a", 0, 0.25, 0.125], ["W", "8e", 0, 0.25, 0.2978], ["As", "4b", 0, 0.25, 0.625], ["O", "16f", 0.1345, 0.0089, 0.2665], ["O", "16f", 0.1592, 0.474, 0.071], ["O", "16f", 0.1852, 0.0427, 0.5976]], "relaxed_in": "r²SCAN", "starting_structure": "a measured one from the Crystallography Open Database"}, "values": {"conductivity_W_per_m_K": 2.2, "conductivity_by_axis_W_per_m_K": null, "isotopically_pure_conductivity_W_per_m_K": 2.2, "conductivity_in_100_nm_grains_W_per_m_K": 1.9, "frequency_below_which_heat_is_carried_in_100_nm_grains_cm-1": {"50%": 66, "90%": 276}, "percent_of_heat_by_the_lowest_three_branches_in_100_nm_grains": 45, "lattice_thermal_diffusivity_mm2_per_s": 0.89, "isochoric_heat_capacity_MJ_per_m3_K": 2.46, "heat_carriers": {"median_free_path_nm": 11, "median_speed_km_per_s": 2.3, "median_lifetime_ps": 4.7, "percent_of_heat_capacity_that_carries_half_the_heat": 1.2}, "frequency_below_which_heat_is_carried_cm-1": {"50%": 58, "90%": 252}, "percent_of_heat_by_frequency_cm-1": {"0 to 50": 44, "50 to 100": 33, "100 to 150": 7, "150 to 200": 3, "200 to 250": 2, "250 to 300": 2, "300 to 350": 2, "350 to 400": 1, "over 400": 4}, "percent_of_heat_by_branch": {"1": 15, "2": 25, "3": 10, "4": 7, "5": 6, "6": 2, "7 to 108": 35}, "modes_that_carry_the_most_heat": [{"branch": 2, "at": "q = (1/5, 0, 1/3)", "equivalent_wavevectors": 8, "frequency_cm-1": 43, "speed_km_per_s": 3.5, "lifetime_ps": 9.9, "percent_of_heat": 7.9}, {"branch": 3, "at": "q = (0, 0, 1/3)", "equivalent_wavevectors": 2, "frequency_cm-1": 17, "speed_km_per_s": 5.1, "lifetime_ps": 86, "percent_of_heat": 5.2}, {"branch": 2, "at": "q = (1/5, 0, 0)", "equivalent_wavevectors": 4, "frequency_cm-1": 42, "speed_km_per_s": 3.6, "lifetime_ps": 11, "percent_of_heat": 5.1}, {"branch": 2, "at": "q = (1/5, 0, 2/3)", "equivalent_wavevectors": 8, "frequency_cm-1": 45, "speed_km_per_s": 3.2, "lifetime_ps": 7.7, "percent_of_heat": 4.2}, {"branch": 1, "at": "q = (1/5, 0, 1/3)", "equivalent_wavevectors": 8, "frequency_cm-1": 31, "speed_km_per_s": 2.4, "lifetime_ps": 8.6, "percent_of_heat": 3.3}, {"branch": 1, "at": "q = (1/5, 0, 2/3)", "equivalent_wavevectors": 8, "frequency_cm-1": 36, "speed_km_per_s": 2.2, "lifetime_ps": 8.2, "percent_of_heat": 2.1}, {"branch": 8, "at": "q = (1/5, 0, 1/3)", "equivalent_wavevectors": 8, "frequency_cm-1": 79, "speed_km_per_s": 2.8, "lifetime_ps": 4.0, "percent_of_heat": 2.0}, {"branch": 5, "at": "q = (0, 0, 2/3)", "equivalent_wavevectors": 2, "frequency_cm-1": 33, "speed_km_per_s": 4.9, "lifetime_ps": 24, "percent_of_heat": 2.0}], "heat_capacity_weighted_anharmonic_linewidth_percent_of_frequency": 2.4, "cubic_forces_at_classical_thermal_displacements_percent_of_harmonic": 14, "four_phonon_percent_of_heat_carrying_phonons_scattering": 8, "tunnelling_percent_of_conductivity": 22}, "ground_state": {"method": "r²SCAN", "program": "dft", "energy_above_hull_meV_per_atom": 0, "magnetic_order": "none"}, "notes_on_the_results": {"notes": ["The values by direction aren't settled, since the mesh of phonons is too coarse for them.", "The conductivity would be 7% higher without four-phonon scattering, and 1% higher in the relaxation-time approximation.", "Our own correction for the longest sound waves, which phono3py's mesh samples poorly, has taken 3% off the conductivity.", "Tunnelling isn't calculated again for the mean values without four-phonon scattering, with one isotope of each element and in grains, but is held at 0.48 W/(m K).", "By the fitted force constants, the lowest optical mode at Γ is 41 cm⁻¹, moving the atoms mostly perpendicular to c, with 62% of its kinetic energy on W, 19% on O (13% on O1) and 14% on Ca; and the lowest mode of the waves that double the cell, at the zone-boundary point q = (0, 0, 1), is 22 cm⁻¹, moving the atoms mostly perpendicular to c, with 38% of its kinetic energy on W, 27% on O (11% on O3), 13% on As and 13% on Y. Under 40 cm⁻¹ the fit can be off by tens of cm⁻¹, and can hide a weak instability.", "A separate calculation of its harmonic spectrum, by frozen waves, found no imaginary mode at its own wavevectors."]}, "run_times": {"this_property": ["Drawing of randomly displaced supercells: 3 s on 4 vCPUs (AMD EPYC).", "r²SCAN single point, 44 runs: from 13 s (108 atoms, 4 k-points) to 52 s (180 atoms, 4 k-points) on 16 vCPUs (AMD EPYC), summing to 21 min.", "r²SCAN DFPT permittivity and Born charges with their ground state (36 atoms, 25 k-points, further k-points of its own for the field's response): 24 s on 16 vCPUs (AMD EPYC).", "phono3py and FourPhonon, phonon Boltzmann transport with three-phonon scattering and randomly sampled four-phonon processes, after a fit of force constants to given forces (36 atoms, 150 three-phonon q-points): 8.9 min on 16 vCPUs (AMD EPYC).", "Together these used 8.0 vCPU-hours."]}}